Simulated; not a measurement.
{"formula": "Rb6OI2Cl2", "space_group": "C2/m", "property": "electric field gradients and quadrupole couplings", "method": {"name": "r²SCAN+rVV10", "program": "dft", "known_error": "In our tests on 74 crystals, 83 quadrupole couplings of various elements lay typically 10% from the measured ones, and within 25% four times in five, though small ones can be far off."}, "notes": ["The gradients are for atoms at rest. Vzz is the tensor's principal value of largest size. A coupling is the size of eQVzz/h, for the isotope's tabulated quadrupole moment Q (Stone, IAEA, INDC(NDS)-0833, 2021). A site's number counts its element's sites in the structure's order.", "Spin–orbit coupling is left out, which can move the gradients at and beside I. In our tests it moved some heavy elements' by next to nothing, and Bi's in Bi₂Se₃ by over half.", "The remaining notes are on the crystal's structure and ground state.", "The gap in r²SCAN+rVV10 is typically 20 to 30% too narrow, by our tests."], "caution": "Some of these results are doubtful; see the notes after them.", "values": {"sites": {"Rb1": {"Vzz_1e21_V_per_m2": -2.61, "asymmetry": 0.47, "isotope": "87Rb", "quadrupole_coupling_size_MHz": 8.42, "highest_NQR_line_MHz": 4.36}, "Rb2": {"Vzz_1e21_V_per_m2": -7.1, "asymmetry": 0.69, "isotope": "87Rb", "quadrupole_coupling_size_MHz": 22.9, "highest_NQR_line_MHz": 12.3}, "O": {"Vzz_1e21_V_per_m2": 0.63, "asymmetry": 0.64, "isotope": "17O", "quadrupole_coupling_size_MHz": 0.389, "highest_NQR_line_MHz": 0.109}, "I": {"Vzz_1e21_V_per_m2": -4.41, "asymmetry": 0.26, "isotope": "127I", "quadrupole_coupling_size_MHz": 73.4, "highest_NQR_line_MHz": 21.7}, "Cl": {"Vzz_1e21_V_per_m2": 0.64, "asymmetry": 0.89, "Vzz_axis": "at 77° to its shortest bond (to Rb)", "isotope": "35Cl", "quadrupole_coupling_size_MHz": 1.27, "highest_NQR_line_MHz": 0.716}}}, "structure": {"cell": {"a": 8.215, "b": 13.459, "c": 8.611, "beta": 108.61}, "sites": [["Rb", "4i", 0.2078, 0, 0.8066], ["Rb", "8j", 0.2082, 0.1484, 0.1909], ["O", "2a", 0, 0, 0], ["I", "4h", 0, 0.1836, 0.5], ["Cl", "4g", 0, 0.3398, 0]], "relaxed_in": "r²SCAN+rVV10", "starting_structure": "a calculated one from the Alexandria database"}, "ground_state": {"method": "r²SCAN+rVV10", "program": "dft", "energy_above_hull_meV_per_atom": 56, "magnetic_order": "none"}, "notes_on_the_results": {"notes": ["By Löwdin's projections, Cl's p orbital along the axis of Vzz holds 1.93 electrons, and the two across it 1.94 each on average. These counts move charge from anions to cations, so they compare only between sites with like neighbours, and to about 0.03 electron. In our tests an imbalance of under 0.2 electron followed the gradient poorly.", "Where the asymmetry is near 1, Vzz's sign and axis say little."]}, "run_times": {"this_property": ["r²SCAN+rVV10 single point with electric field gradients (11 atoms, 100 k-points): 15 s on 16 vCPUs (Intel Xeon).", "r²SCAN+rVV10 single point (11 atoms, 100 k-points): 15 s on 16 vCPUs (Intel Xeon).", "Together these used 8.0 vCPU-minutes."]}}